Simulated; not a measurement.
{"formula": "BaFe12O19", "space_group": "P6_3/mmc", "property": "the band gap in LAK, TASK, mTASK or HLE17, semilocal stand-ins for a hybrid", "method": {"name": "a meta-GGA made for gaps, starting from the crystal as relaxed in r²SCAN+U (U = 2.5 eV on Fe)", "program": "VASP 6.6.1", "settings": {"functional": "mTASK"}, "run_in": "mTASK", "in_general": "Each meta-GGA is self-consistent on the ground state's structure and magnetic order, without spin–orbit coupling. Against measured gaps, our mean signed errors for s–p semiconductors and for insulators over 4.5 eV were: TASK +0.1 and −0.5 eV, mTASK +0.4 and +0.5, LAK −0.2 and −2.4, HLE17 −0.3 and −1.7, and r²SCAN −0.6 and −2.5. All were low for oxides with empty d shells, and TASK averaged −0.7 in oxides and fluorides. VASP gives the levels, and our own scripts find the band edges. Any check in GPAW calls Libxc through a wrapper of our own for LAK and HLE17, and makes some of its PAW files afresh."}, "structure": {"cell": {"a": 5.912, "c": 23.184}, "sites": [["Ba", "2c", "1/3", "2/3", 0.25], ["Fe", "2a", 0, 0, 0], ["Fe", "2b", 0, 0, 0.25], ["Fe", "4f", "1/3", "2/3", 0.5273], ["Fe", "4f", "1/3", "2/3", 0.6904], ["Fe", "12k", 0.1686, 0.3372, 0.1083], ["O", "4e", 0, 0, 0.1514], ["O", "4f", "1/3", "2/3", 0.0548], ["O", "6h", 0.818, 0.636, 0.25], ["O", "12k", 0.1566, 0.3132, 0.5521], ["O", "12k", 0.4977, -0.0046, 0.1494]], "relaxed_in": "r²SCAN+U (U = 2.5 eV on Fe)", "starting_structure": "a measured one from the Crystallography Open Database"}, "values": {"band_gap_in_mTASK_in_eV": 2.18, "excess_of_the_least_direct_gap_over_the_band_gap_in_mTASK_in_eV": 0.34}, "notes_on_the_results": {"notes": ["Band gap in mTASK, by VASP, on the structure and in the magnetic order that r²SCAN+U gave: 2.18 eV, from the top of the valence bands at Γ in the majority spin to the bottom of the conduction bands at Γ in the other. The least direct gap within one spin is 2.52 eV, at Γ.", "Band gap in r²SCAN+U itself, by our DFT code in the ground state: 1.80 eV, from the top of the valence bands at Γ in the majority spin to the bottom of the conduction bands at Γ in the other.", "Moments within atomic spheres in mTASK: Fe 3.82 to 4.04 μB (r²SCAN+U has 3.73 to 3.96), O 0.03 to 0.37 μB (r²SCAN+U has 0.03 to 0.38)."]}, "run_times": {"this_calculation": ["VASP, mTASK ground state and band-edge search, including its r²SCAN start (64 atoms, 16 k-points, spin-polarised): 5.9 h on 16 vCPUs (AMD EPYC)."]}}